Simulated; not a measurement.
{"film": "amorphous GeSe₂", "guest": "Zn", "charge": "0", "method": "Plane-wave PAW DFT in our DFT code, at Γ, in fixed periodic cells with one added atom of the guest. Many starts were proposed by a learned potential, and r²SCAN found every structure here, with a cutoff of 330 eV, coarse grids and a held total spin. Energies are single points at those structures, with a free spin and the program's search for lower electronic states, in r²SCAN, r²SCAN+rVV10 and PBEsol at 570 eV, and in HSE06 and DD-PBE0 at 510 eV. (The cutoffs are smooth, and the program's warnings quote their upper ends, 10% higher.) Another method may prefer another site, spin or path than r²SCAN's. DD-PBE0 is PBE0 with 1/ε∞ of exact exchange, here 0.18. A full shell with a wide gap was tested for a magnetic state only in r²SCAN. There is no spin–orbit coupling, and no thermal or zero-point term. A cell's highest filled and lowest empty Kohn–Sham levels are given where they lie at the guest, shifted for its images, which can put them outside the gap.", "cells": "The film is modelled by 6 periodic cells, with no surface, which were chosen from 10 for a low energy and a wide gap. First a learned NEP potential quenched them from the melt at a median rate of about 0.5 K/ps under 0.3 GPa, and the learned PET-MAD-S 1.6 annealed those. r²SCAN, in an earlier build of our DFT code, then aged each by keeping whichever of over 100 local disturbances lowered it, and r²SCAN+rVV10 relaxed it to zero stress. This record uses 3 of them. ", "check_against_measurements": "This film and charge haven't been checked. In the method's main check, which it missed, singly charged ions' barriers in SiO₂ and As₂Se₃ were about a quarter too low. Six looser comparisons were from 56% too low to 31% too high, and four disputed or doubtful measurements were missed by factors of 2 to 9.", "known_errors": "Cells' barriers scatter by a median 21% of their mean. A missed chain leaves a barrier too high, and a missed site too low. Searched twice as hard from another seed, 11 barriers under 2.8 eV moved by a mean of 7% (37% at worst). Higher ones are usually too high: 11 moved by a mean of 12% (39% at worst), mostly downwards. The RPA, at r²SCAN's structures, differed from 113 full shells' barriers by a mean of 4%, and VASP's r²SCAN from 14 barriers by 1%. In cells four times as large, 9 barriers at charge +1 moved by a mean of 1.4%, and 3 other saddles weren't found again. Real films have rarer and deeper traps, and other defects, than a few small cells do.", "film_alone": {"atoms_in_a_cell": {"Ge": 34, "Se": 68}, "density_g_per_cm3": 4.15, "r²SCAN_permittivity_at_Γ_as_a_median_of_three_cells": {"static": 7.86, "optical": 5.7}, "flaws_summed_over_these_cells": {"Ge with 2 bonds": 5, "Ge with 3 bonds": 3, "Se with 3 bonds": 4, "Se with 1 bonds": 1}}, "definitions": "A cell's barrier is the highest top on the lowest chain of hops found that takes the guest from its lowest site to a site at least 10 Å away, and counts from the lowest site. The search, in r²SCAN, pulled the guest from the low sites in many directions, ran elastic bands between some of them, converged the saddles that mattered, and relaxed to both sides of each. The other methods were run only at the first site and r²SCAN's one or two highest tops, so they can miss their own highest. It's that atom's own barrier, with no field and no other defect. The charge is the whole cell's, and the barrier has no correction for its images. The film's strain energy is that of its atoms as they stand, with the guest taken away, over the untouched film. Its lasting change compares the last site with the first, each emptied and relaxed. Two of the film's atoms count as bonded up to 0.33 Å over their covalent radii's sum, unless both are Si, Ge, B or P and they share two or more N, O or C neighbours. A bond is listed as broken or made only if their distance also changes by over 0.5 Å, and a metal's contacts with metals, Si or Ge aren't listed.", "this_charge's_mean_energy_over_the_stablest_at_mid-gap_eV": {"r²SCAN": 0.0, "HSE06": 0.0}, "mean_barrier_eV": {"r²SCAN": 1.48, "r²SCAN+rVV10": 1.46, "PBEsol": 1.26, "HSE06": 1.6, "DD-PBE0": 1.53}, "methods_spread_percent_of_r²SCAN's": 23, "methods_agree_on_the_cells'_order": true, "rates": {"about": "log₁₀ of the rate a second of such a move, from each method's mean barrier, with an assumed prefactor of 10¹³ a second, no field, and the film and the charge unchanged. An error of 0.2 eV is 1.5 powers of ten at 400 °C.", "100 °C": {"r²SCAN": -7.0, "r²SCAN+rVV10": -6.7, "PBEsol": -4.0, "HSE06": -8.6, "DD-PBE0": -7.7, "r²SCAN's_slowest_and_fastest_cells": [-12.7, 3.6]}, "400 °C": {"r²SCAN": 1.9, "r²SCAN+rVV10": 2.1, "PBEsol": 3.6, "HSE06": 1.0, "DD-PBE0": 1.5, "r²SCAN's_slowest_and_fastest_cells": [-1.3, 7.8]}}, "by_cell": {"cell 1": {"search": "152 pulls and 19 bands met 94 sites and 16 converged saddles, in 7,091 force calls, of which the last 3,765 gained little or nothing.", "barrier_eV": {"r²SCAN": 0.7, "r²SCAN+rVV10": 0.69, "PBEsol": 0.62, "HSE06": 0.77, "DD-PBE0": 0.75, "r²SCAN in VASP 6.6.1": 0.69}, "r²SCAN": {"lowest_site": {"film's_bonds_changed": "none", "neighbours_Å": "Se 2.47, Se 2.51, Se 2.53, Se 2.54", "guest's_Bader_charge_e": 0.82, "cell's_moment_μB": 0, "film's_strain_energy_eV": 1.52, "atoms_within_3.6_Å_of_the_guest_xyz": "Se 2.11 1.07 0.72; Se 0.20 0.90 -2.33; Se 0.43 -2.39 -0.71; Se -1.55 0.75 1.86; Ge 2.14 -1.01 -2.05; Ge 2.06 2.09 -1.41"}, "highest_top": {"distance_from_the_lowest_site_Å": 2.9, "film's_bonds_changed_since_then": "none", "neighbours_Å": "Se 2.37, Se 2.46, Se 2.48", "guest's_Bader_charge_e": 0.82, "cell's_moment_μB": 0, "film's_strain_energy_eV": 1.48, "atoms_within_3.6_Å_of_the_guest_xyz": "Se 1.88 -0.86 -1.17; Se -2.00 -0.90 -1.10; Se -0.49 1.72 1.72; Se 0.17 -1.20 2.94; Se 0.94 1.13 -3.01; Ge -1.82 0.06 2.95"}, "hops": [{"top_eV": 0.7, "neighbours_at_the_top_Å": "Se 2.37, Se 2.46, Se 2.48", "next_site_eV": 0.27, "neighbours_there_Å": "Se 2.44, Se 2.46, Se 2.56, Se 2.56", "guest_moves_Å": 5.4, "film's_largest_move_Å": 0.6, "lesser_sites_passed": 2}, {"top_eV": 0.43, "neighbours_at_the_top_Å": "Se 2.35, Se 2.36, Se 2.46, Ge 2.99", "next_site_eV": 0.16, "neighbours_there_Å": "Se 2.37, Se 2.42, Se 2.47, Se 2.68, Ge 2.92", "guest_moves_Å": 1.9, "film's_largest_move_Å": 0.5}, {"top_eV": 0.47, "neighbours_at_the_top_Å": "Se 2.25, Se 2.25", "next_site_eV": 0.14, "neighbours_there_Å": "Se 2.36, Se 2.39, Se 2.56, Se 2.69", "guest_moves_Å": 3.0, "film's_largest_move_Å": 0.6, "lesser_sites_passed": 1}, {"top_eV": 0.51, "neighbours_at_the_top_Å": "Se 2.34, Se 2.52, Se 2.57, Se 3.00", "next_site_eV": 0.17, "neighbours_there_Å": "Se 2.38, Se 2.51, Se 2.52, Se 2.66", "guest_moves_Å": 2.6, "film's_largest_move_Å": 0.9, "lesser_sites_passed": 2}, {"top_eV": 0.54, "neighbours_at_the_top_Å": "Se 2.36, Se 2.43, Se 2.54", "next_site_eV": 0.48, "neighbours_there_Å": "Se 2.42, Se 2.46, Se 2.52, Se 2.61, Ge 2.96", "guest_moves_Å": 3.4, "film's_largest_move_Å": 0.5, "lesser_sites_passed": 1}], "film's_bonds_changed_at_the_end": {"broken": {"Se–Se": 1}, "made": {"Se–Se": 1}}, "lasting_change_in_the_film_eV": 0.0}}, "cell 2": {"search": "150 pulls and 12 bands met 136 sites and 18 converged saddles, in 10,324 force calls, of which the last 4,575 gained little or nothing.", "barrier_eV": {"r²SCAN": 1.84, "r²SCAN+rVV10": 1.83, "PBEsol": 1.58, "HSE06": 1.97, "DD-PBE0": 1.89}, "r²SCAN": {"lowest_site": {"film's_bonds_changed": {"broken": {"Se–Se": 1}}, "neighbours_Å": "Se 2.31, Se 2.37, Se 2.55, Se 2.75", "guest's_Bader_charge_e": 0.78, "cell's_moment_μB": 0, "film's_strain_energy_eV": 2.05, "atoms_within_3.6_Å_of_the_guest_xyz": "Se 1.16 -0.83 1.82; Se -0.95 2.17 0.15; Se -1.04 -1.50 -1.78; Se 2.09 0.72 -1.63; Ge 0.86 2.78 -1.10; Ge 0.45 -0.14 -3.12; Ge -0.64 -0.89 3.27"}, "highest_top": {"distance_from_the_lowest_site_Å": 5.0, "film's_bonds_changed_since_then": "none", "neighbours_Å": "Se 2.38, Se 2.38, Se 2.56", "guest's_Bader_charge_e": 0.83, "cell's_moment_μB": 0, "film's_strain_energy_eV": 2.58, "atoms_within_3.6_Å_of_the_guest_xyz": "Se -1.15 1.41 1.53; Se 2.01 0.04 -1.28; Se -1.90 -1.62 -0.58; Se 0.94 -2.82 0.70; Se 1.14 3.05 -0.92; Ge 2.15 -2.41 -1.30"}, "hops": [{"top_eV": 1.6, "neighbours_at_the_top_Å": "Se 2.31, Se 2.39, Se 2.86, Se 2.99", "next_site_eV": 1.11, "neighbours_there_Å": "Se 2.36, Se 2.48, Se 2.51, Se 2.53, Ge 2.96", "guest_moves_Å": 3.8, "film's_largest_move_Å": 0.6}, {"top_eV": 1.84, "neighbours_at_the_top_Å": "Se 2.38, Se 2.38, Se 2.56", "next_site_eV": 1.1, "neighbours_there_Å": "Se 2.30, Se 2.36, Se 2.58, Ge 2.98", "guest_moves_Å": 3.0, "film's_largest_move_Å": 2.0, "lesser_sites_passed": 4}, {"top_eV": 1.29, "neighbours_at_the_top_Å": "Se 2.32, Se 2.37, Se 2.69, Ge 2.88, Se 2.99", "next_site_eV": 0.97, "neighbours_there_Å": "Se 2.33, Se 2.38, Se 2.55, Se 2.76", "guest_moves_Å": 1.3, "film's_largest_move_Å": 0.5, "lesser_sites_passed": 1}, {"top_eV": 1.24, "neighbours_at_the_top_Å": "Se 2.32, Se 2.43, Se 2.51, Ge 2.97", "next_site_eV": 0.78, "neighbours_there_Å": "Se 2.40, Se 2.46, Se 2.56, Se 2.57", "guest_moves_Å": 2.9, "film's_largest_move_Å": 1.6, "lesser_sites_passed": 2}, {"top_eV": 1.66, "top_is": "the highest point of a pull or a band, as no saddle converged", "neighbours_at_the_top_Å": "Se 2.39, Se 2.55, Se 2.73, Se 2.76", "next_site_eV": 0.89, "neighbours_there_Å": "Se 2.36, Se 2.42, Se 2.49", "guest_moves_Å": 1.1, "film's_largest_move_Å": 1.4}, {"top_eV": 1.2, "neighbours_at_the_top_Å": "Se 2.50, Se 2.52, Se 2.61, Se 2.80, Se 2.94", "next_site_eV": 0.79, "neighbours_there_Å": "Se 2.42, Se 2.44, Se 2.51, Se 2.55", "guest_moves_Å": 2.2, "film's_largest_move_Å": 1.5, "lesser_sites_passed": 1}], "film's_bonds_changed_at_the_end": {"broken": {"Ge–Se": 1}, "made": {"Se–Se": 1}}, "lasting_change_in_the_film_eV": 0.0}}, "cell 3": {"search": "4 paths that a learned potential proposed, 127 pulls and 7 bands met 127 sites and 27 converged saddles, in 9,529 force calls, of which the last 4,113 gained little or nothing.", "barrier_eV": {"r²SCAN": 1.91, "r²SCAN+rVV10": 1.85, "PBEsol": 1.58, "HSE06": 2.06, "DD-PBE0": 1.95}, "r²SCAN": {"lowest_site": {"film's_bonds_changed": {"broken": {"Se–Se": 1}}, "neighbours_Å": "Se 2.41, Se 2.43, Se 2.43, Se 2.81", "guest's_Bader_charge_e": 0.82, "cell's_moment_μB": 0, "highest_filled_level": {"share_on_the_guest": 0.02}, "film's_strain_energy_eV": 1.87, "atoms_within_3.6_Å_of_the_guest_xyz": "Se 1.85 1.46 -0.50; Se -0.95 -0.04 2.23; Se -1.77 -0.54 -1.57; Se 1.49 -2.28 -0.69; Ge -0.66 -2.54 -1.73; Ge -1.58 2.15 1.96; Ge 3.15 0.67 1.20; Se -1.56 3.08 -0.25"}, "highest_top": {"distance_from_the_lowest_site_Å": 5.4, "film's_bonds_changed_since_then": {"broken": {"Ge–Se": 1}, "made": {"Se–Se": 1}}, "neighbours_Å": "Se 2.46, Se 2.52, Ge 2.54, Se 2.55, Se 2.96", "guest's_Bader_charge_e": 0.79, "cell's_moment_μB": 0, "film's_strain_energy_eV": 2.16, "atoms_within_3.6_Å_of_the_guest_xyz": "Se -1.30 0.78 -1.94; Se -1.12 1.21 1.90; Ge -1.94 -1.63 0.14; Se 2.37 0.84 -0.42; Se 0.32 -2.82 0.83; Se 0.89 -2.39 -2.42"}, "hops": [{"top_eV": 1.71, "neighbours_at_the_top_Å": "Se 2.41, Se 2.48, Se 2.53, Se 2.55", "next_site_eV": 0.88, "neighbours_there_Å": "Se 2.36, Se 2.49, Ge 2.53, Se 2.55", "guest_moves_Å": 5.1, "film's_largest_move_Å": 1.8, "lesser_sites_passed": 1}, {"top_eV": 1.91, "neighbours_at_the_top_Å": "Se 2.46, Se 2.52, Ge 2.54, Se 2.55, Se 2.96", "next_site_eV": 1.23, "neighbours_there_Å": "Se 2.39, Ge 2.43, Se 2.53, Se 2.60", "guest_moves_Å": 1.8, "film's_largest_move_Å": 1.7, "lesser_sites_passed": 2}, {"top_eV": 1.54, "top_is": "the highest point of a pull or a band, as no saddle converged", "neighbours_at_the_top_Å": "Se 2.31, Ge 2.44, Se 2.46, Se 2.67", "next_site_eV": 1.29, "neighbours_there_Å": "Se 2.34, Se 2.47, Se 2.51, Ge 2.56", "guest_moves_Å": 2.2, "film's_largest_move_Å": 0.9}, {"top_eV": 1.65, "neighbours_at_the_top_Å": "Se 2.38, Se 2.41, Se 2.52, Ge 2.85, Se 2.85", "next_site_eV": 0.6, "neighbours_there_Å": "Se 2.38, Se 2.39, Se 2.56, Se 2.90", "guest_moves_Å": 3.2, "film's_largest_move_Å": 0.9, "lesser_sites_passed": 3}], "film's_bonds_changed_at_the_end": {"broken": {"Ge–Se": 1}, "made": {"Se–Se": 1}}, "lasting_change_in_the_film_eV": 0.0}}}, "doubts": ["Some of these results are doubtful; see the notes after them."], "notes_on_the_results": {"doubts": ["At the lowest site in cell 1, the guest binds to or undoes a flaw of the cell's own (Ge with 2 bonds, Se with 3 bonds), which may hold some of the charge, and may be rarer in a real film.", "At the lowest site in cell 3, the guest binds to or undoes a flaw of the cell's own (Se with 1 bonds), which may hold some of the charge, and may be rarer in a real film."]}, "run_times": ["further relaxations at one charge, in r²SCAN at the searches' cutoff, in our DFT code, 3 runs (103 atoms): 129 to 148 s each on one H100.", "a stretch of the search for hops, in r²SCAN at the searches' cutoff, in our DFT code, 4 runs (103 atoms): 441 to 1,311 s each on one H100.", "single points in r²SCAN, with the search for lower states, in our DFT code, 10 runs (102 to 103 atoms): 519 to 5,380 s each on 8 vCPUs (AMD EPYC 9755).", "single points in r²SCAN, then r²SCAN+rVV10, then PBEsol, with the search for lower states, in our DFT code, 9 runs (103 atoms): 484 to 2,819 s each on 8 vCPUs (AMD EPYC 9755).", "single points in HSE06, then DD-PBE0, with the search for lower states, in our DFT code, 9 runs (103 atoms): 49 to 138 s each on one H100.", "relaxations of the film with the guest taken out, in r²SCAN at the searches' cutoff, in our DFT code, 3 runs (102 atoms): 806 to 1,051 s each on 4 vCPUs (AMD EPYC 9755).", "bands that could complete a lower chain, in r²SCAN at the searches' cutoff, in our DFT code, 2 runs (103 atoms): 34 to 77 s each on one H100.", "searches for saddles and their ends with a learned potential, and not DFT, 2 runs (103 atoms): 337 to 409 s each on one shared H100.", "saddles from proposed paths, in r²SCAN at the searches' cutoff, in our DFT code (103 atoms): 179 s on one H100."]}